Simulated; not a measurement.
{"material": "amorphous SiO₂/largely crystalline HfO₂ with an oxide layer of 50% La and 50% Na, at 10.9×10¹⁴ cations/cm²", "family": "thinner and thicker dipole layers between amorphous silica and largely crystalline hafnia", "design": {"dopant": "Na", "codopant": "La", "share": 50, "cations": 12}, "added_cations_1e14_per_cm2": {"La": 5.44, "Na": 5.44}, "method": "Learned potentials made this structure. NEP89 quenched the two films, and PET-MAD relaxed them, and then, with every mass set to 25 u, melted the middle of the stack at 5000 K, held it at 3200 K for 4.5 ps, cooled it to 1400 K in 9 ps and then to 100 K, and relaxed it. r²SCAN at 500 eV (PAW, Γ point, dipole correction) then relaxed it for up to 12 steps, towards 0.12 eV/Å. Atoms tagged 0 stayed where the potentials put them, and those tagged 2 moved as one body. The undoped stacks' and crystalline oxides' values were calculated beforehand in the DFT code, with the same PAW files. A threshold shift is the vacuum step of a blank, which is the same stack with a layer of HfO₂, less this stack's. The blank's layer has as many cations as this one. What HSE06 adds to the blank is taken from a blank with eight. No cell was tested for whether bonds still join the silica to the hafnia.", "check_against_measurements": "At this dose the method failed its check. With La, Al and Y, mean shifts from the blank were 0.37 V off, where predicting no shift gives 0.29, though the three came out in the measured order. From the stack with no layer, which wasn't the check's zero, they were 0.20 V off. The measured values were interpolated or scaled from other doses, and the other elements and quantities are unchecked at this one. Measured with La alone, in other stacks: −55 mV for each 10¹⁴/cm² (Suarez-Segovia et al., IEEE Electron Device Letters), and −0.35 V from a cap of unknown dose (Sato et al., VLSI Symposium 2008). No measured shift was compared for Na.", "limits": "There is no silicon channel, gate metal or fixed charge, and the layer was put at the interface by hand. The potentials have no explicit long-range electrostatics. PET-MAD's energies favour large dipoles more than r²SCAN's do, so it probably exaggerates differences between layers. The slab's free faces can set its gap. The melt's height is fixed by an assumed volume for each oxide, which the added thickness mostly repeats.", "note": "This is one small glass. Its step scatters from glass to glass by 0.6 to 1.2 V, depending on the layer, so only the mean of many is a prediction. A state's shares are as the DFT code divides it among the atoms, and another division would give other shares.", "zero_of_the_shifts": "The blank only adds HfO₂ to HfO₂, which should shift nothing, yet its vacuum step lies 0.41 ± 0.05 V from that of the stack with no layer, for an unknown cause. So the zero of these shifts is unsure by about that much, and those from the blank were mostly more negative than the measured ones.", "threshold_shift_of_all_cells_V": {"mean": -1.613, "standard_error": 0.081, "cells": 126, "mean_from_the_stack_with_no_layer": -1.198}, "r2SCAN": {"vacuum_step_hafnia_less_silica_eV": 1.361, "slab_gap_eV": 3.129, "highest_filled_state_shares": {"O": 0.93, "Si": 0.0, "Hf": 0.03, "Na": 0.0, "La": 0.04}, "lowest_empty_state_shares": {"O": 0.71, "Si": 0.19, "Hf": 0.0, "Na": 0.08, "La": 0.02}, "threshold_shift_V": -2.458, "largest_force_left_eV_per_angstrom": 0.085, "dopants": {"La": {"effective_coordination_number": 5.45, "oxygen_bond_angstrom": 2.4, "share_of_its_oxygens_on_Si": 0.43, "share_of_its_oxygens_on_Hf": 0.64}, "Na": {"effective_coordination_number": 3.7, "oxygen_bond_angstrom": 2.353, "share_of_its_oxygens_on_Si": 0.76, "share_of_its_oxygens_on_Hf": 0.29}}, "Si_O_Si_bridges": 39, "oxygens_on_one_Si": 18, "O_O_bonds": 0}, "structure_from_the_learned_potentials": {"cell_angstrom": [10.5, 10.5, 31.0], "elements": "O O Si O Si Si Si O O O O Si O O O O O O O Si O Si O Si O Si Si O O Si O Si O O O O O Si O O Si O Si Si O O Si O O O O Si Si O O O Si O Si O O O O O O O O Si O Si Si O O O O O Hf O O Hf Hf Hf O O Hf O O O O O Hf O O Hf Hf Hf Hf O O O O O Hf O Hf O O O Hf O O O O O O O Hf Hf Hf Hf Hf O Hf Hf O O O O O O Hf O O Hf O O O Hf O O Hf O O O O Na Na O O La O La O La Na Na O O Na La O O O Na La O O La", "tags": "101011100100100101101010100100100100001110111010000001001110011101100010112121111111211222211212121111211221211222221111112121111111211112211111111111111111111111111111", "positions_angstrom": [[2.241, 0.759, 12.259], [4.858, 1.587, 7.928], [5.089, 6.99, 9.834], [4.294, 5.002, 7.006], [2.58, 5.512, 14.952], [3.769, 1.012, 11.873], [3.315, 4.243, 18.386], [9.667, 4.363, 6.411], [8.791, 8.791, 8.554], [1.892, 6.366, 13.717], [9.619, 6.216, 8.074], [8.195, 3.984, 7.031], [6.669, 8.663, 12.932], [8.882, 0.385, 5.459], [7.023, 5.058, 6.675], [8.433, 2.465, 11.047], [2.601, 3.229, 6.195], [4.026, 8.786, 17.234], [6.305, 3.767, 10.479], [2.325, 1.642, 6.296], [0.711, 4.866, 11.147], [7.65, 1.052, 6.305], [6.358, 6.086, 13.572], [9.894, 7.629, 8.81], [4.353, 6.207, 10.983], [5.708, 5.776, 7.263], [1.197, 8.036, 6.535], [1.5, 2.071, 14.883], [0.794, 8.129, 8.132], [0.125, 5.529, 6.98], [5.846, 8.374, 10.366], [8.999, 10.402, 8.56], [2.305, 1.253, 7.899], [4.958, 8.05, 14.846], [0.942, 1.291, 5.553], [7.701, 0.554, 7.857], [5.988, 5.991, 8.851], [3.509, 1.893, 8.805], [6.989, 0.114, 11.162], [9.851, 6.425, 12.822], [6.378, 7.572, 14.174], [0.524, 9.231, 5.682], [6.015, 9.386, 11.686], [4.46, 7.513, 16.34], [0.7, 8.708, 13.375], [8.339, 3.732, 8.628], [0.475, 7.159, 13.818], [3.242, 3.494, 8.815], [4.696, 9.592, 7.371], [5.389, 7.23, 6.601], [7.774, 2.646, 6.252], [4.857, 0.524, 6.67], [4.173, 8.086, 7.279], [8.55, 5.123, 10.894], [3.883, 7.493, 8.773], [3.593, 0.827, 5.686], [7.866, 3.787, 10.227], [3.177, 6.573, 16.033], [9.978, 5.824, 11.3], [1.544, 5.079, 7.64], [6.196, 0.616, 5.772], [3.654, 4.539, 14.236], [4.486, 2.155, 12.732], [10.132, 7.269, 10.369], [0.556, 6.672, 5.914], [9.33, 0.312, 10.061], [5.726, 6.694, 16.948], [10.387, 0.167, 6.039], [2.803, 8.039, 6.418], [2.924, 4.26, 7.41], [8.462, 0.884, 11.368], [10.269, 0.291, 7.65], [2.404, 4.407, 21.103], [7.417, 2.675, 21.06], [5.964, 4.448, 23.717], [9.404, 8.575, 18.086], [1.69, 6.194, 24.694], [4.895, 6.163, 22.225], [3.396, 3.681, 16.865], [1.577, 6.319, 20.724], [6.199, 6.105, 18.814], [3.195, 0.048, 17.843], [7.139, 3.174, 15.194], [8.324, 7.887, 22.78], [9.375, 0.946, 24.472], [6.858, 0.748, 19.579], [10.233, 10.227, 20.345], [5.963, 0.948, 23.724], [8.161, 2.696, 24.818], [3.019, 7.946, 24.655], [6.852, 6.2, 23.099], [1.31, 4.833, 15.711], [1.652, 4.165, 18.57], [1.69, 9.692, 24.697], [3.938, 7.868, 22.813], [6.853, 2.697, 23.099], [1.619, 2.725, 20.191], [8.159, 6.19, 24.814], [7.291, 6.122, 21.067], [0.575, 7.947, 21.455], [4.458, 0.436, 19.261], [8.427, 0.985, 22.691], [9.376, 4.446, 24.459], [2.39, 1.012, 21.03], [5.725, 2.439, 19.544], [3.015, 0.944, 24.645], [10.438, 2.688, 23.755], [10.292, 7.187, 15.27], [6.853, 9.698, 23.102], [8.373, 4.425, 22.671], [2.499, 6.248, 22.838], [8.158, 9.692, 24.825], [10.437, 6.194, 23.758], [10.437, 9.692, 23.767], [5.962, 7.948, 23.726], [0.65, 4.441, 25.532], [3.828, 4.447, 22.755], [3.788, 1.033, 22.774], [5.758, 9.664, 20.112], [8.465, 4.518, 20.552], [8.021, 2.204, 16.716], [2.592, 2.686, 22.925], [9.375, 7.946, 24.467], [1.674, 9.515, 20.896], [3.017, 4.448, 24.644], [4.186, 5.511, 18.822], [4.941, 2.657, 21.962], [2.565, 9.707, 22.848], [9.756, 3.32, 16.742], [6.405, 8.071, 19.238], [10.438, 10.238, 18.084], [4.979, 9.729, 22.003], [0.649, 0.946, 25.541], [8.72, 1.08, 20.53], [3.128, 8.025, 20.896], [1.584, 1.542, 18.148], [8.001, 0.414, 15.98], [1.689, 2.693, 24.692], [0.648, 7.94, 25.539], [3.751, 2.97, 19.345], [1.215, 2.964, 16.588], [7.505, 9.668, 21.189], [8.28, 5.855, 18.663], [10.101, 2.723, 20.492], [6.157, 2.357, 17.576], [1.318, 3.254, 12.872], [7.215, 8.876, 17.16], [1.763, 9.548, 18.854], [9.203, 0.402, 12.663], [9.138, 9.514, 14.666], [3.815, 1.266, 10.222], [5.224, 4.526, 12.357], [1.366, 6.861, 18.89], [10.397, 6.211, 17.451], [0.557, 9.877, 11.483], [8.228, 5.282, 14.693], [3.708, 0.761, 16.063], [10.161, 5.577, 20.615], [2.253, 5.98, 10.116], [4.901, 2.694, 15.417], [6.569, 4.215, 19.432], [7.608, 7.836, 15.152], [9.071, 1.187, 18.44], [5.874, 0.071, 9.256], [8.957, 7.849, 20.438], [4.579, 10.06, 11.999], [0.531, 10.163, 16.164], [2.161, 10.426, 14.525]]}, "structure_after_r2SCAN": {"cell_angstrom": [10.5, 10.5, 31.0], "elements": "O O Si O Si Si Si O O O O Si O O O O O O O Si O Si O Si O Si Si O O Si O Si O O O O O Si O O Si O Si Si O O Si O O O O Si Si O O O Si O Si O O O O O O O O Si O Si Si O O O O O Hf O O Hf Hf Hf O O Hf O O O O O Hf O O Hf Hf Hf Hf O O O O O Hf O Hf O O O Hf O O O O O O O Hf Hf Hf Hf Hf O Hf Hf O O O O O O Hf O O Hf O O O Hf O O Hf O O O O Na Na O O La O La O La Na Na O O Na La O O O Na La O O La", "tags": "101011100100100101101010100100100100001110111010000001001110011101100010112121111111211222211212121111211221211222221111112121111111211112211111111111111111111111111111", "positions_angstrom": [[2.17, 0.603, 12.148], [4.858, 1.587, 7.928], [5.08, 6.959, 9.837], [4.294, 5.002, 7.006], [2.36, 5.371, 14.891], [3.699, 0.894, 11.837], [3.041, 3.982, 18.353], [9.667, 4.363, 6.411], [8.791, 8.791, 8.554], [1.717, 6.285, 13.661], [9.619, 6.216, 8.074], [8.195, 3.984, 7.031], [6.557, 8.588, 12.978], [8.882, 0.385, 5.459], [7.023, 5.058, 6.675], [8.36, 2.44, 11.036], [2.601, 3.229, 6.195], [3.802, 8.578, 17.236], [6.219, 3.695, 10.415], [2.325, 1.642, 6.296], [0.614, 4.837, 11.102], [7.65, 1.052, 6.305], [6.205, 5.99, 13.519], [9.894, 7.629, 8.81], [4.346, 6.177, 10.987], [5.708, 5.776, 7.263], [1.197, 8.036, 6.535], [1.221, 2.016, 14.801], [0.794, 8.129, 8.132], [0.125, 5.529, 6.98], [5.884, 8.314, 10.353], [8.999, 10.402, 8.56], [2.305, 1.253, 7.899], [4.778, 7.895, 14.845], [0.942, 1.291, 5.553], [7.701, 0.554, 7.857], [5.988, 5.991, 8.851], [3.509, 1.893, 8.805], [6.982, 0.043, 11.194], [9.687, 6.345, 12.784], [6.207, 7.452, 14.18], [0.524, 9.231, 5.682], [5.996, 9.31, 11.684], [4.263, 7.322, 16.328], [0.507, 8.614, 13.287], [8.339, 3.732, 8.628], [0.299, 7.083, 13.776], [3.242, 3.494, 8.815], [4.696, 9.592, 7.371], [5.389, 7.23, 6.601], [7.774, 2.646, 6.252], [4.857, 0.524, 6.67], [4.173, 8.086, 7.279], [8.439, 5.11, 10.839], [3.883, 7.493, 8.773], [3.593, 0.827, 5.686], [7.786, 3.753, 10.206], [2.984, 6.386, 15.992], [9.866, 5.776, 11.268], [1.544, 5.079, 7.64], [6.196, 0.616, 5.772], [3.408, 4.4, 14.123], [4.394, 2.018, 12.732], [10.096, 7.251, 10.368], [0.556, 6.672, 5.914], [9.302, 0.317, 10.059], [5.505, 6.481, 16.934], [10.387, 0.167, 6.039], [2.803, 8.039, 6.418], [2.924, 4.26, 7.41], [8.43, 0.863, 11.384], [10.269, 0.291, 7.65], [2.066, 4.115, 21.023], [6.97, 2.402, 20.986], [5.547, 4.145, 23.66], [9.089, 8.429, 17.959], [1.273, 5.891, 24.636], [4.482, 5.867, 22.194], [3.102, 3.489, 16.803], [1.183, 6.033, 20.746], [5.996, 5.784, 18.795], [2.876, -0.185, 17.801], [6.811, 3.135, 15.254], [7.895, 7.545, 22.711], [8.958, 0.642, 24.414], [6.526, 0.428, 19.486], [9.857, 9.98, 20.271], [5.546, 0.644, 23.667], [7.744, 2.392, 24.761], [2.602, 7.643, 24.598], [6.435, 5.897, 23.041], [1.063, 4.695, 15.6], [1.379, 3.981, 18.51], [1.273, 9.388, 24.64], [3.532, 7.575, 22.772], [6.436, 2.393, 23.042], [1.272, 2.443, 20.113], [7.742, 5.886, 24.757], [6.823, 5.709, 20.94], [0.186, 7.697, 21.447], [4.124, 0.177, 19.223], [8.021, 0.717, 22.624], [8.96, 4.143, 24.401], [2.01, 0.735, 20.949], [5.433, 2.138, 19.394], [2.598, 0.64, 24.587], [10.021, 2.384, 23.698], [10.13, 7.131, 15.223], [6.436, 9.394, 23.045], [7.969, 4.115, 22.613], [2.086, 5.949, 22.787], [7.741, 9.388, 24.767], [10.02, 5.89, 23.701], [10.02, 9.388, 23.709], [5.545, 7.644, 23.668], [0.233, 4.138, 25.474], [3.439, 4.135, 22.719], [3.381, 0.743, 22.728], [5.392, 9.362, 20.057], [8.171, 4.183, 20.505], [7.717, 2.088, 16.727], [2.162, 2.384, 22.871], [8.958, 7.643, 24.41], [1.301, 9.224, 20.828], [2.6, 4.144, 24.586], [4.018, 5.163, 18.813], [4.525, 2.372, 21.957], [2.148, 9.421, 22.787], [9.467, 3.231, 16.69], [6.092, 7.778, 19.216], [10.106, 10.087, 18.041], [4.582, 9.426, 21.939], [0.232, 0.643, 25.483], [8.337, 0.81, 20.49], [2.739, 7.738, 20.847], [1.231, 1.376, 18.108], [7.749, 0.374, 15.84], [1.272, 2.389, 24.634], [0.231, 7.637, 25.481], [3.448, 2.674, 19.268], [0.913, 2.841, 16.545], [7.115, 9.385, 21.149], [8.07, 5.736, 18.642], [9.72, 2.464, 20.446], [5.764, 1.933, 17.437], [1.105, 3.324, 12.922], [6.929, 8.68, 17.187], [1.418, 9.348, 18.771], [9.173, 0.386, 12.676], [8.904, 9.38, 14.664], [3.809, 1.244, 10.203], [5.102, 4.406, 12.354], [0.953, 6.669, 18.932], [10.104, 6.072, 17.387], [0.44, 9.823, 11.453], [7.906, 5.138, 14.858], [3.372, 0.534, 16.016], [9.805, 5.29, 20.677], [2.166, 6.295, 10.6], [4.62, 2.467, 15.393], [6.573, 3.786, 19.011], [7.418, 7.664, 15.19], [8.712, 1.031, 18.384], [5.83, 0.119, 9.318], [8.595, 7.565, 20.367], [4.539, 9.965, 11.89], [0.245, 10.061, 16.119], [1.834, 10.392, 14.444]]}, "run_times": ["melt and quench of 2 cells with the learned potential PET-MAD, 64 runs (168 atoms): 3,001 to 10,819 s each on 4 vCPUs (AMD EPYC, Intel Xeon).", "r²SCAN relaxation, 126 runs (168 atoms): 140 to 1,086 s each on 16 vCPUs (AMD EPYC, Intel Xeon).", "HSE06 single point, 4 runs (168 atoms): 629 to 934 s each on 16 vCPUs (AMD EPYC, Intel Xeon)."]}